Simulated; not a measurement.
{"formula": "LaPtAl", "space_group": "Pnma", "property": "optical response and colour of a metal", "method": {"name": "r²SCAN", "program": "dft", "known_error": "In our tests on 21 metals, its reflectance near 633 nm missed the measured one by 4 percentage points in the median, but by 19 to 28 in copper, TiN and AuAl₂, and in an earlier test by 38 in VN."}, "notes": ["The spectrum is that of independent particles, without local fields or spin–orbit coupling. The free electrons' damping isn't calculated, but taken as 0.1 eV. The transitions between bands are smeared by 0.1 eV, and their lifetimes, which would smooth peaks and dips, are left out.", "A reflectance is a flat surface's at normal incidence, and the colour is that of its mirror reflection in daylight. They and ε are means over polarisations. The film is free-standing and has that mean ε, and the sunlight is AM1.5G. The sphere is far smaller than the wavelength, and a value for a range is a mean over photon energy.", "r²SCAN misplaces the f levels of La, so the transitions from or to them are unreliable.", "The lowest plasmon is taken as the first energy at which ε₁ rises through zero with an ε₂ under 2, or under 5 if that zero is sharp. The strongest peak of energy loss can lie far higher. Over 8 eV ε₁ often grazes zero, so the plasmon can be many eV wide, and another zero could have counted. Its energy hasn't been tested against measurement."], "values": {"unscreened_plasma_energy_of_free_electrons_eV": 2.62, "least_unscreened_plasma_energy_over_polarisations_eV": 2.1, "polarisation_of_plasmon_and_onset": "along b", "lowest_plasmon_eV": 13.43, "interband_onset_eV": null, "reflectance_percent": {"450 nm": 47, "550 nm": 49, "633 nm": 53, "650 nm": 53}, "permittivity_at_633_nm": {"ε1": -0.83, "ε2": 16}, "interband_ε2": {"0.5 eV": 60, "0.75 eV": 54, "1 eV": 47, "1.25 eV": 39, "1.5 eV": 27, "2 eV": 16, "3 eV": 11, "5 eV": 8.4}, "plasmonic_quality_−ε1/ε2_at_633_nm": 0.05, "colour_CIELAB": {"L*": 76, "a*": 1, "b*": 3, "C*": 3}, "sunlight_absorbed_by_an_opaque_piece_percent": 42, "daylight_through_a_10_nm_film_percent": 28, "width_of_hyperbolic_range_eV": 0.0, "absorption_of_a_small_sphere_in_water_um2_per_um3": {"400 to 700 nm": 19, "700 to 1350 nm": 4.8}, "mean_interband_ε2_from_800_to_2500_nm": 45}, "structure": {"cell": {"a": 7.298, "b": 4.567, "c": 7.838}, "sites": [["La", "4c", 0.0384, 0.25, 0.1755], ["Pt", "4c", 0.2874, 0.25, 0.8822], ["Al", "4c", 0.1383, 0.25, 0.5659]], "relaxed_in": "r²SCAN", "starting_structure": "a calculated one from the Materials Project"}, "ground_state": {"method": "r²SCAN", "program": "dft", "energy_above_hull_meV_per_atom": 0, "magnetic_order": "none"}, "notes_on_the_results": {"notes": ["The free electrons' plasma energy is 2.62 eV (2.7 along a, 3.0 along b and 2.1 along c). The plasmon is given for light polarised along b, where the crystal conducts best. That polarisation's ε₁ first rises through zero at 0.38 eV, but with an ε₂ of 87 that is too damped to count as a plasmon. The lowest zero that is sharp, or has little loss, is the plasmon at 13.43 eV.", "For light polarised along b, the ε₂ of the transitions between bands is already over 1 at 0.3 eV, the lowest energy that is looked at, so no onset is given. A clear window, in which it stays under 1 just above the plasmon, is looked for only where the plasmon lies under 5 eV.", "At 633 nm, by axis, ε is −4.3 + 13i along a, −2.5 + 12i along b and 4.3 + 23i along c. Depending on the polarisation, it reflects 55% along a, 50% along b and 53% along c, a contrast of 4 points by the unrounded values.", "The absorption of a small sphere of it in water has no strong, clear peak between 0.5 and 5 eV, but rises to 58 μm² per μm³ by 5 eV. The sphere's plasmon needs ε₁ near −3.5 and a small ε₂.", "From 2.54 eV to 3.69 eV, ε₁ is negative for one polarisation and positive for another, and that is the widest of several such stretches. But to count as hyperbolic it has to be larger in size than ε₂ in both, and no such range is 0.05 eV wide. Within that stretch it comes nearest at 3.28 eV, where ε is 1.9 + 9.5i along a, −1.6 + 11i along b and 0.28 + 12i along c."]}, "run_times": {"this_property": ["r²SCAN single point with independent-particle optics (12 atoms, 224 k-points, 142 empty bands): 54 min on 4 vCPUs (AMD EPYC)."]}}